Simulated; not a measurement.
{"formula": "Zr2TiZnN", "space_group": "P4/mmm", "property": "plasma frequency and Fermi velocity", "method": {"name": "r²SCAN", "program": "The DFT code and BoltzTraP2 26.3.1", "known_error": "In our tests on 28 metals, its plasma frequencies missed the measured ones by 13% in the median and were mostly too high, most of all in the magnets Fe and FeSn, at 1.7 and 2.6 times the measured."}, "notes": ["BoltzTraP2 interpolated the bands from 245 irreducible k-points. The sums over the Fermi surface are at 300 K, without spin–orbit coupling. The plasma frequency is Drude's, unscreened. All electrons are taken to have one mean free path λ, which isn't calculated. Correlations that make electrons heavier are left out.", "These are the figures of the magnetic order that is given, and can change much with that order.", "The remaining notes are on the crystal's structure and ground state.", "r²SCAN can give a metal moments that are too large, or that the real one lacks, and can choose the wrong order."], "caution": "The crystal's structure or ground state is in some doubt; see the notes after the results.", "values": {"plasma_frequency_eV": 3.01, "rms_fermi_velocity_1e5_m_per_s": 3.8, "resistivity_times_mean_free_path_1e-16_ohm_m2": 21.7, "lowest_plasma_frequency_eV": 3.0, "highest_plasma_frequency_eV": 3.02, "resistivity_times_mean_free_path_along_best_axis_1e-16_ohm_m2": 20.7, "resistivity_times_mean_free_path_along_worst_axis_1e-16_ohm_m2": 22.3, "spin_polarisation_of_current_percent": -60}, "structure": {"cell": {"a": 4.491, "c": 4.023}, "sites": [["Zr", "2e", 0, 0.5, 0.5], ["Ti", "1a", 0, 0, 0], ["Zn", "1c", 0.5, 0.5, 0], ["N", "1b", 0, 0, 0.5]], "relaxed_in": "r²SCAN", "starting_structure": "a calculated one from the Alexandria database"}, "ground_state": {"method": "r²SCAN", "program": "dft", "energy_above_hull_meV_per_atom": 59, "magnetic_order": "ferromagnetic", "kind_of_order_is_decided_in_this_method": false}, "notes_on_the_results": {"notes": ["The plasma frequency is 3.00 eV in the ab plane and 3.02 along c, with a root mean square of 3.01.", "The resistivity times λ is 22.3 × 10⁻¹⁶ Ω m² in the ab plane and 20.7 along c, with a harmonic mean of 21.7.", "The mean plasma frequency is 1.34 eV for the majority spin and 2.69 eV for the minority spin, which add in squares. In these sums the two spins have 0.13 and 0.26 states per eV and atom, with root-mean-square velocities of 2.90 and 4.19 × 10⁵ m/s. With one relaxation time, the current's spin polarisation is 60%, in favour of the minority spin.", "The remaining notes are on the crystal's structure and ground state.", "The magnetic order is undecided, since the lowest states are too close to rank with confidence."]}, "run_times": {"this_property": ["r²SCAN single point with band energies (5 atoms, 1,024 k-points, bands at 100 k-points, spin-polarised): 15 s on 4 vCPUs (AMD EPYC).", "r²SCAN single point with band energies, 2 runs (5 atoms, 1,024 k-points, spin-polarised): 11 s (bands at 245 k-points) and 12 s (bands at 320 k-points) on 16 vCPUs (AMD EPYC).", "BoltzTraP2, band interpolation and Boltzmann transport, 2 runs (5 atoms): 6 s (11 bands, 100 irreducible k-points) and 6 s (8 bands, 245 irreducible k-points) on 4 vCPUs (AMD EPYC).", "Together these used 7.9 vCPU-minutes."]}}